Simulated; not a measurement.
{"formula": "Cu4AgAu", "space_group": "F-43m", "property": "plasma frequency and Fermi velocity", "method": {"name": "r²SCAN", "program": "The DFT code and BoltzTraP2 26.3.1", "known_error": "In our tests on 28 metals, its plasma frequencies missed the measured ones by 13% in the median and were mostly too high, most of all in the magnets Fe and FeSn, at 1.7 and 2.6 times the measured."}, "notes": ["BoltzTraP2 interpolated the bands from 220 irreducible k-points. The sums over the Fermi surface are at 300 K, without spin–orbit coupling. The plasma frequency is Drude's, unscreened. All electrons are taken to have one mean free path λ, which isn't calculated. Correlations that make electrons heavier are left out."], "values": {"plasma_frequency_eV": 6.86, "rms_fermi_velocity_1e5_m_per_s": 8.97, "resistivity_times_mean_free_path_1e-16_ohm_m2": 9.65}, "structure": {"cell": {"a": 6.867}, "sites": [["Cu", "16e", 0.625, 0.625, 0.625], ["Ag", "4a", 0, 0, 0], ["Au", "4c", 0.25, 0.25, 0.25]], "relaxed_in": "r²SCAN", "starting_structure": "a calculated one from the Alexandria database"}, "ground_state": {"method": "r²SCAN", "program": "dft", "energy_above_hull_meV_per_atom": 64, "magnetic_order": "none"}, "notes_on_the_results": {"notes": ["On their own k-mesh, these sums have 0.30 states per eV and atom at the Fermi level."]}, "run_times": {"this_property": ["r²SCAN single point with band energies, 5 runs (6 atoms, 8×8×8 k-mesh): from 8 s (bands at 45 k-points) to 23 s (bands at 220 k-points) on 4 vCPUs (AMD EPYC), summing to 87 s.", "BoltzTraP2, band interpolation and Boltzmann transport, 3 runs (6 atoms, 4 bands): from 7 s (45 irreducible k-points) to 13 s (220 irreducible k-points) on 4 vCPUs (AMD EPYC), summing to 28 s.", "Together these used 7.7 vCPU-minutes."]}}